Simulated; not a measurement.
{"formula": "Y3Ga5O12", "space_group": "Ia-3d", "property": "the gap and the moments in a hybrid functional", "method": {"name": "a hybrid functional, starting from the crystal as relaxed in r²SCAN", "program": "dft", "settings": {"hybrid": "PBE0"}, "run_in": "PBE0", "as_run": ["The DFT code calculated the crystal as relaxed in r²SCAN, with no atom moved, in PBE0, which has 25% exact exchange at every range, with the rest of exchange and correlation from PBE."], "in_general": "Bands and any moments are made self-consistent in the hybrid from the ground state's magnetic order, with atoms held and without spin–orbit coupling. The less a crystal screens, the more exact exchange it needs. In our tests against 125 nonmagnetic solids' measured gaps, HSE06 was mostly nearer where PBE0 gave under 5 eV, which averaged 0.5 too wide. PBE0 was nearer above. Beyond 6.5 eV both fell short. The DFT code gives the levels and the moments, and our own scripts find the band edges among them."}, "notes": ["The DFT code calculated the crystal as relaxed in r²SCAN, with no atom moved, in PBE0, which has 25% exact exchange at every range, with the rest of exchange and correlation from PBE."], "values": {"band_gap_by_PBE0_in_eV": 6.07}, "structure": {"cell": {"a": 12.282}, "sites": [["Y", "24c", 0.125, 0, 0.25], ["Ga", "16a", 0, 0, 0], ["Ga", "24d", 0.375, 0, 0.25], ["O", "96h", 0.0276, 0.0552, 0.6499]], "relaxed_in": "r²SCAN", "starting_structure": "a measured one from the Crystallography Open Database"}, "notes_on_the_results": {"notes": ["Band gap (PBE0): 6.07 eV, direct, at Γ. r²SCAN's own gap is 4.27 eV, and direct."]}, "run_times": {"this_calculation": ["PBE0 single point with band energies (80 atoms, 2×2×2 k-mesh, bands at 1 k-point): 3.9 min on 32 vCPUs (AMD EPYC)."]}}